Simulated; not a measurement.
{"formula": "YScMn2Si2C", "space_group": "Cm", "property": "relaxed structure and formation energy", "method": {"name": "r²SCAN", "program": "dft", "known_error": "On magnetic metals in our tests, it missed measured formation enthalpies by 0.08 eV per atom and volumes by 2% on average. Its competing phases and elements may have used any of our builds. Put on one zero, their energies agreed within 0.13 meV per atom in nine of ten, but about one magnetic run in fifty ended in another state."}, "notes": ["A learned potential took the relaxation's first steps, and DFT finished it. No distortion of lower symmetry was looked for, except any that an order of spins or orbitals brings, so the crystal may be unstable against one.", "The hull is built from a list of measured and predicted phases of these elements, in the same method. Most of those were relaxed by a learned potential and then loosely by DFT, which in a few left the potential's cell as it was.", "In our tests the cohesive energies of 22 transition metals missed by 0.4 eV per atom on average, and a compound carries its elements' errors in proportion.", "The states at the Fermi level are averaged over about 0.1 eV.", "A label such as Mn1 counts that element's sites, in the structure's order.", "Our list of phases has no other structure of this formula, so none was compared.", "r²SCAN can give a metal moments that are too large, or that the real one lacks, and can choose the wrong order."], "structure": {"cell": {"a": 10.676, "b": 3.74, "c": 6.838, "beta": 127.47}, "sites": [["Y", "2a", 0, 0, 0], ["Sc", "2a", 0.1344, 0, 0.5754], ["Mn", "2a", 0.3677, 0, 0.2065], ["Mn", "2a", 0.7721, 0, 0.3793], ["Si", "2a", 0.4288, 0, 0.611], ["Si", "2a", 0.7074, 0, 0.9615], ["C", "2a", 0.574, 0, 0.306]], "relaxed_in": "r²SCAN", "before_relaxation": {"source": "a calculated one from the Open Quantum Materials Database", "space_group": "Cm", "cell": {"a": 10.453, "b": 3.73, "c": 6.728, "beta": 127.28}, "sites": [["Y", "2a", 0, 0, 0], ["Sc", "2a", 0.1376, 0, 0.5865], ["Mn", "2a", 0.3693, 0, 0.2116], ["Mn", "2a", 0.7738, 0, 0.3838], ["Si", "2a", 0.4249, 0, 0.6044], ["Si", "2a", 0.7144, 0, 0.9801], ["C", "2a", 0.5751, 0, 0.3107]]}}, "values": {"formation_energy_eV_per_atom": -0.619, "energy_above_hull_meV_per_atom": 17, "cohesive_energy_eV_per_atom": 5.13, "band_gap_eV": 0.0, "states_at_fermi_level_per_eV_per_atom": 0.47, "unenhanced_sommerfeld_coefficient_mJ_per_K2_per_mol_of_atoms": 1.1, "density_g_per_cm3": 4.78, "volume_Å3_per_atom": 15.48, "magnetic_order": "ferrimagnetic", "kind_of_order_is_decided_in_this_method": true, "net_moment_μB_per_formula_unit": 0.07, "dimensions_of_bonding": 3, "is_polar": true, "nearest_neighbours_Å": {"Mn–C": 1.85, "Mn–Si": 2.36, "Sc–C": 2.42, "Y–C": 2.55}, "neighbours": {"Y": "2 C at 2.55 Å (94° apart), 5 Si (2 at 2.95, 1 at 2.97 and 2 at 3.03 Å), 6 Mn at 3.08 to 3.37 Å and 3 Sc (1 at 3.27 and 2 at 3.66 Å)", "Sc": "2 C at 2.42 Å (101° apart), 5 Si (2 at 2.93 and 3 at 3.00 Å), 6 Mn at 3.04 to 3.43 Å and 3 Y (1 at 3.27 and 2 at 3.66 Å)", "Mn1": "1 C at 1.87 Å, 3 Si (2 at 2.40 and 1 at 2.43 Å), 2 Mn at 2.72 Å, 2 Sc at 3.04 Å and 3 Y (2 at 3.15 and 1 at 3.27 Å)", "Mn2": "1 C at 1.85 Å, 3 Si (2 at 2.36 and 1 at 2.50 Å), 2 Mn at 2.72 Å, 3 Y (2 at 3.08 and 1 at 3.37 Å) and 3 Sc (2 at 3.14 and 1 at 3.23 Å)", "Si1": "3 Mn (2 at 2.36 and 1 at 2.43 Å), 1 Si at 2.43 Å, 2 Y at 2.95 Å and 3 Sc at 3.00 Å", "Si2": "3 Mn (2 at 2.40 and 1 at 2.50 Å), 1 Si at 2.43 Å, 2 Sc at 2.93 Å and 3 Y (1 at 2.97 and 2 at 3.03 Å)", "C": "2 Mn at 1.85 and 1.87 Å (176° apart), 2 Sc at 2.42 Å and 2 Y at 2.55 Å [CMn₂Sc₂Y₂ octahedron, angles 82 to 101°]"}, "shortest_distances_of_other_pairs_Å": {"Y–Y": 3.74, "Sc–Sc": 3.74}, "lowest_mixture_of_other_formulas": [{"formula": "YMn2Si2", "space_group": "I4/mmm", "share_of_atoms": 0.429, "formation_energy_eV_per_atom": -0.631, "structure_is_from": "the Materials Project"}, {"formula": "Sc3MnC4", "space_group": "Immm", "share_of_atoms": 0.229, "formation_energy_eV_per_atom": -0.554, "structure_is_by_analogy": true}, {"formula": "Y2Mn2Si2C", "space_group": "C2/m", "share_of_atoms": 0.2, "formation_energy_eV_per_atom": -0.654, "structure_is_from": "OQMD"}, {"formula": "ScMnSi", "space_group": "Pnma", "share_of_atoms": 0.086, "formation_energy_eV_per_atom": -0.679, "structure_is_by_analogy": true}, {"formula": "ScSi", "space_group": "Cmcm", "share_of_atoms": 0.057, "formation_energy_eV_per_atom": -0.87, "structure_is_from": "the Materials Project"}], "energy_above_that_mixture_meV_per_atom": 17}, "notes_on_the_results": {"notes": ["The formation energy is relative to hcp Y (ferromagnetic in r²SCAN, unlike the real metal; the moments lower that metal by about 40 meV per Y atom), hcp Sc (ferromagnetic in r²SCAN, unlike the real metal; the moments lower that metal by about 40 meV per Sc atom), antiferromagnetic δ-Mn (lower in r²SCAN than its usual form), diamond Si and graphite."]}, "run_times": {"relaxation_and_ground_state": ["The learned potential PET-OMat, first guess at the structure, which DFT may not use (7 atoms): 10 s on 4 vCPUs (AMD EPYC).", "r²SCAN single point, 3 runs (7 atoms): from 14 s to 17 s (both of those: 96 k-points, spin-polarised) on 4 vCPUs (AMD EPYC), summing to 48 s.", "r²SCAN single point, 32 runs (spin-polarised): from 10 s (7 atoms, 450 k-points, light settings) to 34 s (14 atoms, 240 k-points, light settings) on 16 vCPUs (AMD EPYC), summing to 9.9 min.", "r²SCAN relaxation, 8 runs (spin-polarised): from 20 s (7 atoms, 360 k-points, 6 steps) to 46 s (14 atoms, 196 k-points, 7 steps) on 16 vCPUs (AMD EPYC), summing to 4.5 min.", "r²SCAN single point with band energies (7 atoms, 882 k-points, bands at 516 k-points, spin-polarised): 35 s on 16 vCPUs (AMD EPYC).", "Together these used 4.0 vCPU-hours."]}}